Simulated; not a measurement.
{"formula": "ZnScInTe3", "space_group": "Pnma", "property": "relaxed structure and formation energy", "method": {"name": "r²SCAN+rVV10", "program": "our DFT code"}, "notes": ["A learned potential took the relaxation's first steps, and DFT finished it. No distortion of lower symmetry was looked for, except any that an order of spins or orbitals brings, so the crystal may be unstable against one.", "The values with spin–orbit coupling rest on a further run, with no atom moved. All the others leave it out. In our tests on six compounds, our DFT code and VASP differed by 0.01 eV per atom on average in the coupling's effect on the formation energy.", "The hull is built from a list of measured and predicted phases of these elements, in the same method. Most of those were relaxed by a learned potential and then loosely by DFT, which in a few left the potential's cell as it was.", "In our tests the cohesive energies of 22 transition metals missed by 0.4 eV per atom on average, and a compound carries its elements' errors in proportion.", "A label such as Te1 counts that element's sites, in the structure's order.", "The formation energy is relative to hcp Zn, hcp Sc (ferromagnetic in r²SCAN+rVV10, unlike the real metal; the moments lower that metal by about 40 meV per Sc atom), fcc In and trigonal Te.", "Our list of phases has no other structure of this formula, so none was compared.", "Without spin–orbit coupling, a narrow gap in r²SCAN+rVV10 of a compound of Sb, Te, Hg or Tl can be too wide as well as too narrow."], "structure": {"cell": {"a": 14.995, "b": 4.207, "c": 11.248}, "sites": [["Zn", "4c", 0.0172, 0.25, 0.0998], ["Sc", "4c", 0.4764, 0.25, 0.8421], ["In", "4c", 0.2593, 0.25, 0.5444], ["Te", "4c", 0.0922, 0.25, 0.8796], ["Te", "4c", 0.1461, 0.25, 0.2587], ["Te", "4c", 0.4008, 0.25, 0.0768]], "relaxed_in": "r²SCAN+rVV10", "before_relaxation": {"source": "a calculated one from the Open Quantum Materials Database", "space_group": "Pnma", "cell": {"a": 15.267, "b": 4.235, "c": 11.329}, "sites": [["Zn", "4c", 0.0172, 0.25, 0.1007], ["Sc", "4c", 0.4767, 0.25, 0.8432], ["In", "4c", 0.2608, 0.25, 0.5467], ["Te", "4c", 0.092, 0.25, 0.8793], ["Te", "4c", 0.1448, 0.25, 0.2605], ["Te", "4c", 0.402, 0.25, 0.0771]]}}, "values": {"formation_energy_eV_per_atom": -0.795, "energy_above_hull_meV_per_atom": 57, "cohesive_energy_eV_per_atom": 3.47, "band_gap_eV": 0.88, "gap_is_direct": true, "least_direct_gap_eV": 0.88, "density_g_per_cm3": 5.69, "volume_Å3_per_atom": 29.57, "magnetic_order": "none", "formation_energy_with_spin_orbit_eV_per_atom": -0.785, "band_gap_with_spin_orbit_eV": 0.8, "least_direct_gap_with_spin_orbit_eV": 0.8, "dimensions_of_bonding": 3, "is_polar": false, "nearest_neighbours_Å": {"Zn–Te": 2.63, "Sc–Te": 2.87, "In–Te": 3.21}, "neighbours": {"Zn": "4 Te (1 at 2.63, 2 at 2.68 and 1 at 2.72 Å) and 2 Zn at 3.12 Å [ZnTe₄ tetrahedron, angles 104 to 113°]", "Sc": "6 Te at 2.87 to 3.04 Å [ScTe₆ octahedron, angles 84 to 95°]", "In": "7 Te at 3.21 to 3.63 Å", "Te1": "3 Zn (2 at 2.68 and 1 at 2.72 Å), 1 Sc at 3.04 Å and 2 In at 3.58 Å", "Te2": "1 Zn at 2.63 Å, 2 Sc at 2.95 Å and 3 In (2 at 3.50 and 1 at 3.63 Å)", "Te3": "3 Sc (1 at 2.87 and 2 at 2.94 Å) and 2 In at 3.21 Å"}, "shortest_distances_of_other_pairs_Å": {"Zn–Sc": 3.44}, "lowest_mixture_of_other_formulas": [{"formula": "Sc2Te3", "space_group": "Fddd", "share_of_atoms": 0.417, "formation_energy_eV_per_atom": -1.442, "structure_is_from": "the Materials Project"}, {"formula": "ZnTe", "space_group": "F-43m", "share_of_atoms": 0.333, "formation_energy_eV_per_atom": -0.534, "structure_is_from": "the Materials Project"}, {"formula": "In4Te3", "space_group": "Pnnm", "share_of_atoms": 0.194, "formation_energy_eV_per_atom": -0.377, "structure_is_from": "the Materials Project"}, {"formula": "In", "share_of_atoms": 0.056}], "energy_above_that_mixture_meV_per_atom": 57}, "notes_on_the_results": {"notes": ["Through its 4 Te, Zn shares edges with 2 Zn, 2 Sc and 3 In, and corners with 2 Zn (Zn–Te–Zn 104°), 1 Sc and 3 In. Through its 6 Te, Sc shares edges with 2 Zn, 4 Sc and 4 In, and corners with 1 Zn and 6 In. Through its 7 Te, In shares faces with 2 In, edges with 3 Zn and 4 Sc, and corners with 3 Zn, 6 Sc and 4 In.", "No moments survive from a start with parallel spins.", "The band gap is direct, at Γ."], "on_the_method": {"known_error": "On compounds with a large volume per atom in our tests, it missed measured formation enthalpies by 0.06 eV per atom and volumes by 1.7% on average. Its competing phases and elements may have used any of our builds. Put on one zero, their energies agreed within 0.13 meV per atom in nine of ten, but about one magnetic run in fifty ended in another state."}}, "run_times": {"relaxation_and_ground_state": ["The learned potential PET-MAD, first guess at the structure, which DFT may not use (24 atoms): 12 s on 4 vCPUs (Intel Xeon).", "Our DFT code, r²SCAN+rVV10 single point, 2 runs (24 atoms): 25 s (20 k-points) and 37 s (12 k-points, spin-polarised) on 4 vCPUs (Intel Xeon).", "Our DFT code, r²SCAN+rVV10 single point (24 atoms, 64 k-points): 23 s on 16 vCPUs (Intel Xeon).", "Our DFT code, r²SCAN+rVV10 relaxation, 2 runs (24 atoms): 18 s (32 k-points, 7 steps) and 28 s (60 k-points, 2 steps) on 16 vCPUs.", "Our DFT code, r²SCAN+rVV10 single point with band energies, 2 runs (24 atoms, 40 k-points): 8 s (bands at 9 k-points) and 67 s (bands at 64 k-points) on 16 vCPUs.", "Our DFT code, r²SCAN+rVV10+SOC single point with band energies (24 atoms, 20 k-points, bands at 9 k-points): 21 s on 16 vCPUs (AMD EPYC).", "Together these used 49 vCPU-minutes."]}}